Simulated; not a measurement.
{"formula": "TiNbAu", "space_group": "P4/nmm", "property": "relaxed structure and formation energy", "method": {"name": "r²SCAN", "program": "our DFT code", "known_error": "On alloys and other crystals with few anions or none in our tests, it missed measured formation enthalpies by 0.05 eV per atom and volumes by 1.5% on average. Its competing phases and elements may have used any of our builds. Put on one zero, their energies agreed within 0.13 meV per atom in nine of ten, but about one magnetic run in fifty ended in another state."}, "notes": ["A learned potential took the relaxation's first steps, and DFT finished it. No distortion of lower symmetry was looked for, except any that an order of spins or orbitals brings, so the crystal may be unstable against one.", "The values with spin–orbit coupling rest on a further run, with no atom moved. All the others leave it out. In our tests on six compounds, our DFT code and VASP differed by 0.01 eV per atom on average in the coupling's effect on the formation energy.", "The hull is built from a list of measured and predicted phases of these elements, in the same method. Most of those were relaxed by a learned potential and then loosely by DFT, which in a few left the potential's cell as it was.", "In our tests the cohesive energies of 22 transition metals missed by 0.4 eV per atom on average, and a compound carries its elements' errors in proportion.", "The states at the Fermi level are averaged over about 0.1 eV.", "The formation energy is relative to ω-Ti (lower in r²SCAN than its usual form), bcc Nb and fcc Au.", "Our list of phases has no other structure of this formula, so none was compared."], "values": {"formation_energy_eV_per_atom": -0.316, "energy_above_hull_meV_per_atom": 8, "cohesive_energy_eV_per_atom": 5.16, "band_gap_eV": 0.0, "states_at_fermi_level_per_eV_per_atom": 0.87, "unenhanced_sommerfeld_coefficient_mJ_per_K2_per_mol_of_atoms": 2.04, "density_g_per_cm3": 10.85, "volume_Å3_per_atom": 17.23, "magnetic_order": "none", "formation_energy_with_spin_orbit_eV_per_atom": -0.335, "band_gap_with_spin_orbit_eV": 0.0, "states_at_fermi_level_with_spin_orbit_per_eV_per_atom": 0.87, "dimensions_of_bonding": 3, "is_polar": false, "nearest_neighbours_Å": {"Ti–Au": 2.74, "Nb–Nb": 2.8}, "neighbours": {"Ti": "5 Au (4 at 2.74 and 1 at 3.08 Å), 5 Nb (4 at 2.88 and 1 at 3.15 Å) and 4 Ti at 3.34 Å", "Nb": "8 Nb (4 at 2.80 and 4 at 3.34 Å), 5 Ti (4 at 2.88 and 1 at 3.15 Å) and 1 Au at 3.05 Å", "Au": "5 Ti (4 at 2.74 and 1 at 3.08 Å), 4 Au at 2.89 Å and 1 Nb at 3.05 Å"}, "lowest_mixture_of_other_formulas": [{"formula": "TiAu", "space_group": "Pmma", "share_of_atoms": 0.394, "formation_energy_eV_per_atom": -0.478, "structure_is_from": "the Materials Project"}, {"formula": "Ti3Nb3Au2", "space_group": "R32", "share_of_atoms": 0.364, "formation_energy_eV_per_atom": -0.301, "structure_is_by_analogy": true}, {"formula": "Nb13Au3", "space_group": "Pmmm", "share_of_atoms": 0.242, "formation_energy_eV_per_atom": -0.11, "structure_is_by_analogy": true}], "energy_above_that_mixture_meV_per_atom": 8}, "structure": {"origin_choice": 2, "cell": {"a": 3.337, "c": 9.283}, "sites": [["Ti", "2c", 0.25, 0.25, 0.2412], ["Nb", "2c", 0.25, 0.25, 0.5809], ["Au", "2c", 0.25, 0.25, 0.9098]], "relaxed_in": "r²SCAN", "before_relaxation": {"source": "a guess, made by putting other elements into another crystal's structure, and relaxing or resizing it with learned potentials", "space_group": "P4/nmm", "origin_choice": 2, "cell": {"a": 3.348, "c": 9.246}, "sites": [["Ti", "2c", 0.25, 0.25, 0.2421], ["Nb", "2c", 0.25, 0.25, 0.5812], ["Au", "2c", 0.25, 0.25, 0.9096]]}}, "notes_on_the_results": {"notes": ["The relaxed crystal is itself among the listed phases, one built by analogy with a form of TiNbAg.", "No lower state came from starting with parallel or opposed spins."]}, "run_times": {"relaxation_and_ground_state": ["The learned potential PET-MAD, first guess at the structure, which DFT may not use (6 atoms): 9 s on 4 vCPUs (AMD EPYC).", "Our DFT code, r²SCAN single point, 17 runs: from 6 s (6 atoms, 100 k-points, spin-polarised) to 76 s (12 atoms, 192 k-points, spin-polarised, light settings) on 4 vCPUs (Intel Xeon), summing to 6.2 min.", "Our DFT code, r²SCAN single point (12 atoms, 192 k-points, spin-polarised, light settings): 14 s on 16 vCPUs (Intel Xeon).", "Our DFT code, r²SCAN relaxation (6 atoms, 384 k-points, 6 steps): 10 s on 4 vCPUs (Intel Xeon).", "Our DFT code, r²SCAN relaxation (6 atoms, 864 k-points, 4 steps): 10 s on 16 vCPUs (AMD EPYC).", "Our DFT code, r²SCAN single point with band energies (6 atoms, 432 k-points, bands at 205 k-points): 16 s on 4 vCPUs (Intel Xeon).", "Our DFT code, r²SCAN single point with density of states (6 atoms, 216 k-points, 1,728-point k-mesh for the density of states): 12 s on 4 vCPUs (Intel Xeon).", "Our DFT code, r²SCAN+SOC single point with density of states (6 atoms, 216 k-points, 1,728-point k-mesh for the density of states): 14 s on 16 vCPUs (AMD EPYC).", "Together these used 38 vCPU-minutes."]}}